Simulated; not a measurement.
{"formula": "BiSb3Te6", "space_group": "Cm", "property": "point defect", "of": {"defect": "Sb on Bi's site"}, "method": {"name": "HSE06 supercell at one k-point, with the atoms held where r²SCAN+rVV10 left them after a search in PBEsol, and corrected for its size", "program": "VASP 6.6.1, with our DFT code for the band gap and the permittivities, and pydefect 0.10.1 for the correction", "known_error": "This sort of defect wasn't checked systematically, but donors' levels deeper than 0.1 eV were 0.3 eV from measured ones on average, and anion vacancies' 0.5 eV."}, "notes": ["An electron that might trap itself beside it wasn't sought. Only the nearest neighbours are listed, so longer bonds may be left out.", "The remaining notes are on the crystal's structure and ground state.", "The ground state's two gaps alone don't show whether spin–orbit coupling has inverted the bands.", "Without spin–orbit coupling, the gap in r²SCAN+rVV10 of a compound of Pb, Bi or Po can be far wider than the real one, as it is in PbTe and Bi₂Te₃.", "With spin–orbit coupling a gap in r²SCAN+rVV10 is usually too narrow, unless the bands are inverted, so it needn't be nearer the real one than the gap without."], "caution": "Some of these results are doubtful; see the notes after them.", "structure": {"cell": {"a": 20.88, "b": 4.313, "c": 7.473, "beta": 96.87}, "sites": [["Bi", "2a", 0, 0, 0], ["Sb", "2a", 0.1931, 0, 0.3981], ["Sb", "2a", 0.4961, 0, 0.5022], ["Sb", "2a", 0.6881, 0, 0.8981], ["Te", "2a", 0.095, 0, 0.6962], ["Te", "2a", 0.2715, 0, 0.0896], ["Te", "2a", 0.4147, 0, 0.7988], ["Te", "2a", 0.5965, 0, 0.2028], ["Te", "2a", 0.7718, 0, 0.5937], ["Te", "2a", 0.9153, 0, 0.3132]], "relaxed_in": "r²SCAN+rVV10", "starting_structure": "a calculated one from the Alexandria database"}, "values": {"host_band_gap_eV": 0.52, "stable_charges": [0], "transition_levels": []}, "ground_state": {"method": "r²SCAN+rVV10", "program": "our DFT code", "energy_above_hull_meV_per_atom": 0, "magnetic_order": "none"}, "notes_on_the_results": {"notes": ["Charges from +2 to −2 were calculated, in a supercell of 50 atoms whose images lie 11.4 Å apart. There, at one mean-value k-point, away from Γ, VASP relaxed 13 defect structures with PBEsol, and then, with r²SCAN+rVV10, the best at each charge that the defect held. A relaxation stops, often at its first step in the second functional, once it is predicted to gain under 4 meV more in the first or 8 meV in the second, and that gain is counted. One that runs out of steps may have up to 50 meV left. The size correction (after Kumagai and Oba) uses a static permittivity of 24 to 196 by axis, from our DFT code's perturbation theory with r²SCAN. That functional gives this crystal a direct gap of only 0.38 eV, so the permittivity is a rough one, from a coarse k-mesh that avoids the points of high symmetry.", "VASP then ran HSE06 on one of the defect's structures and on the perfect cell, with the atoms held. Those are the states that were stable in r²SCAN or might become so, and the hybrid hasn't tested any other charge. The valence-band top is the perfect cell's highest level, moved by r²SCAN's step from its k-point to the true top, and the gap of 0.5 eV is HSE06's by our DFT code. These values leave out spin–orbit coupling, which narrows the ground state's gap by 0.29 eV.", "The defect is neutral at every Fermi level, with no level found in the gap. No positive state was found to be stable in the gap. No negative state was found to be stable in the gap.", "Counting from the valence-band top, the study from r²SCAN+rVV10's energies, in the same gap, has no level in the gap.", "At a charge of 0, it has 6 Te at 3.01 to 3.20 Å, where Bi had 6 Te at 3.07 to 3.21 Å."]}, "run_times": {"this_property": ["Our DFT code, r²SCAN single point, 2 runs (10 atoms): 8 s (36 k-points) and 26 s (135 k-points) on 4 vCPUs (AMD EPYC).", "Our DFT code, r²SCAN single point with band energies (10 atoms, 80 k-points, bands at 130 k-points): 25 s on 16 vCPUs (AMD EPYC).", "Our DFT code, r²SCAN single point with band energies, 3 runs (10 atoms): from 19 s (64 k-points, bands at 4 k-points) to 23 s (80 k-points, bands at 5 k-points) on 4 vCPUs (AMD EPYC), summing to 63 s.", "Our DFT code, HSE06 single point with band energies (10 atoms, 64 k-points, bands at 6 k-points): 6.8 min on 16 vCPUs (AMD EPYC).", "Our DFT code, r²SCAN DFPT permittivity and Born charges with their ground state (10 atoms, 25 k-points): 2.1 min on 16 vCPUs (AMD EPYC).", "Our DFT code, r²SCAN DFPT Γ-point phonons with their ground state (10 atoms, 25 k-points): 9.8 min on 16 vCPUs (AMD EPYC).", "pydefect, finite-size charge corrections, 12 runs: 2 to 4 s each on 4 vCPUs (Intel Xeon), summing to 30 s.", "Its runs, timed or not, include those on the perfect crystal, and the semilocal search for the defect's structures."]}}